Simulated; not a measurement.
{"formula": "FeHfF6", "space_group": "P-1", "property": "relaxed structure and formation energy", "method": {"name": "r²SCAN+U (U = 2.5 eV on Fe)", "program": "dft", "known_error": "On oxides and halides with a U in our tests, it missed measured formation enthalpies by 0.03 eV per atom and volumes by 1% on average. Its competing phases and elements may have used any of our builds. Put on one zero, their energies agreed within 0.13 meV per atom in nine of ten, but about one magnetic run in fifty ended in another state."}, "notes": ["The values with spin–orbit coupling rest on a further run, with no atom moved and the spins started along c. All the others leave it out.", "The hull is built from a list of measured and predicted phases of these elements, in the same method. Most of those were relaxed by a learned potential and then loosely by DFT, which in a few left the potential's cell as it was.", "The energies of the metals with a U, and of O₂, F₂ and Cl₂, each have a shift that is fitted to measured formation enthalpies.", "In our tests on fluorides of Cr and Co, the method favoured the metal's higher valence by about 0.2 eV per metal atom, which bears on the energy above the hull.", "A label such as F1 counts that element's sites, in the structure's order.", "The formation energy is relative to Fe's fitted energy, hcp Hf and F₂'s fitted energy.", "Its gap is called direct or indirect in the zone of the magnetic cell, which is twice as large as the crystal's primitive cell and folds its bands.", "In our tests on five chlorides and bromides, the gap in r²SCAN with a U was up to 1.5 eV too narrow. We have tested no fluoride, whose gap may be several eV too narrow.", "r²SCAN+U can choose the wrong magnetic order, or give one to a crystal that really has none."], "caution": "Some of these results are doubtful; see the notes after them.", "structure": {"cell": {"a": 5.382, "b": 5.456, "c": 5.663, "alpha": 62.07, "beta": 62.1, "gamma": 60.62}, "sites": [["Fe", "1a", 0, 0, 0], ["Hf", "1h", 0.5, 0.5, 0.5], ["F", "2i", 0.1576, 0.3515, 0.745], ["F", "2i", 0.2494, 0.837, 0.2554], ["F", "2i", 0.3538, 0.7474, 0.7413]], "relaxed_in": "r²SCAN+U (U = 2.5 eV on Fe)", "before_relaxation": {"source": "a calculated one from the Open Quantum Materials Database", "space_group": "P-1", "cell": {"a": 4.832, "b": 4.863, "c": 5.453, "alpha": 64.53, "beta": 64.07, "gamma": 61.14}, "sites": [["Fe", "1a", 0, 0, 0], ["Hf", "1h", 0.5, 0.5, 0.5], ["F", "2i", 0.0818, 0.4215, 0.7478], ["F", "2i", 0.2502, 0.9081, 0.2572], ["F", "2i", 0.4277, 0.7495, 0.7442]]}}, "values": {"formation_energy_eV_per_atom": -3.495, "energy_above_hull_meV_per_atom": 15, "band_gap_eV": 3.45, "gap_is_direct": false, "least_direct_gap_eV": 3.49, "density_g_per_cm3": 4.75, "volume_Å3_per_atom": 15.22, "magnetic_order": "antiferromagnetic", "kind_of_order_is_decided_in_this_method": true, "net_moment_μB_per_formula_unit": 0.0, "formation_energy_with_spin_orbit_eV_per_atom": -3.493, "band_gap_with_spin_orbit_eV": 3.44, "dimensions_of_bonding": 3, "is_polar": false, "nearest_neighbours_Å": {"Hf–F": 2.0, "Fe–F": 2.03}, "neighbours": {"Fe": "6 F (2 at 2.03, 2 at 2.08 and 2 at 2.09 Å) [FeF₆ octahedron]", "Hf": "6 F (4 at 2.00 and 2 at 2.01 Å) [HfF₆ octahedron]", "F1": "1 Hf at 2.00 Å and 1 Fe at 2.08 Å (Hf–F–Fe 150°)", "F2": "1 Hf at 2.01 Å and 1 Fe at 2.03 Å (Hf–F–Fe 152°)", "F3": "1 Hf at 2.00 Å and 1 Fe at 2.09 Å (Hf–F–Fe 150°)"}, "shortest_distances_of_other_pairs_Å": {"Fe–Hf": 3.92}, "lowest_mixture_of_other_formulas": [{"formula": "HfF4", "space_group": "P4_2/m", "share_of_atoms": 0.625, "formation_energy_eV_per_atom": -4.093, "structure_is_by_analogy": true}, {"formula": "FeF2", "space_group": "P4_2/mnm", "share_of_atoms": 0.375, "formation_energy_eV_per_atom": -2.537, "structure_is_from": "the Materials Project"}], "energy_above_that_mixture_meV_per_atom": 15}, "notes_on_the_results": {"notes": ["DFT reaches this structure both by itself and after a learned potential has taken the relaxation's first steps. No distortion of lower symmetry was looked for, except any that an order of spins or orbitals brings, so the crystal may be unstable against one.", "The lowest orders that were compared lie within 1 meV per magnetic atom of each other, so in this method the crystal would order only below about 10 K, if at all, unless other pairs of spins couple more strongly.", "The crystal's relaxation moved far from the starting structure.", "Through its 6 F, Fe shares corners with 6 Hf. Through its 6 F, Hf shares corners with 6 Fe.", "The HfF₄ in the mixture lies 6 meV per atom below a measured form, which is in space group C2/c (COD 1539700).", "Another structure of this formula, one built by analogy with a form of FeZrF₆, in space group C2/m, lies 3 meV per atom above the crystal, which counts as a tie, and its volume is about 10% larger.", "Occupations of the d shells' natural orbitals, out of 1 for each spin, with U = 2.5 eV on Fe: Fe, majority 1.00 × 3, 0.99 × 2 and minority 1.00, 0.08, 0.06, 0.02 × 2.", "The electrons with a U may settle in several states, and this is the lowest that a search found in this cell."]}, "run_times": {"relaxation_and_ground_state": ["The learned potential PET-OMat, first guess at the structure, which DFT may not use (8 atoms): 8 s on 4 vCPUs (Intel Xeon).", "r²SCAN+U single point, 19 runs: from 4 s (8 atoms, 48 k-points, light settings) to 46 s (16 atoms, 24 k-points, spin-polarised, light settings) on 4 vCPUs, summing to 7.7 min.", "r²SCAN+U single point, 7 runs (spin-polarised): from 13 s (8 atoms, 210 k-points, light settings) to 61 s (16 atoms, 196 k-points) on 16 vCPUs (AMD EPYC), summing to 3.5 min.", "r²SCAN+U search for the lowest filling of the orbitals, 3 runs (spin-polarised, light settings): from 39 s (8 atoms, 3×3×3 k-mesh) to 2.0 min (16 atoms, 12 k-points) on 4 vCPUs, summing to 4.5 min.", "r²SCAN+U relaxation, unconverged (8 atoms, 4×4×4 k-mesh, spin-polarised, 30 steps): 1.7 min on 16 vCPUs (AMD EPYC).", "r²SCAN+U relaxation, 5 runs (8 atoms, spin-polarised): from 7 s (48 k-points, 2 steps) to 94 s (392 k-points, 7 steps) on 16 vCPUs (AMD EPYC), summing to 3.4 min.", "r²SCAN+U single point with band energies, 3 runs (16 atoms, spin-polarised): from 8 s (24 k-points, bands at 12 k-points) to 41 s (196 k-points, bands at 133 k-points) on 16 vCPUs (AMD EPYC), summing to 78 s.", "r²SCAN+U+SOC single point with band energies (16 atoms, 24 k-points, bands at 12 k-points): 26 s on 16 vCPUs (AMD EPYC).", "Together these used 3.6 vCPU-hours."]}}